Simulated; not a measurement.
{"formula": "CsZn2ScBr8", "space_group": "R-3", "property": "refractive index and optical absorption", "method": {"name": "r²SCAN+rVV10 by independent particles, moved to HSE06's gap, without excitons, local fields, phonons or spin–orbit coupling", "program": "dft", "known_error": "In our tests on 54 crystals with direct gaps over 1.2 eV, it missed the refractive index measured below the gap by 3% on average, while Abbe numbers were about a quarter too high, and absorption near the edge was often only half the measured."}, "notes": ["The onsets share the error of HSE06's gap. In our tests on 31 oxides and halides of Zn, Cd, Ga, In, Ge, Sn or Sb, HSE06's gap was nearly always narrower than the measured one, by 0.55 eV on average.", "Coordinates of k are in the reciprocal axes of the conventional cell.", "The remaining notes are on the crystal's structure and ground state.", "The gap of a halide in r²SCAN+rVV10 is typically 25 to 35% too narrow, by our tests."], "caution": "Some of these results are doubtful; see the notes after them.", "values": {"refractive_index_at_long_wavelengths": 1.91, "electronic_permittivity": 3.65, "refractive_index_at_589_nm": 1.97, "refractive_index_at_589_nm_by_polarisation": {"across c": 1.96, "along c": 1.97}, "birefringence_at_long_wavelengths": 0.008, "birefringence_at_589_nm": 0.01, "abbe_number": 22, "onset_of_direct_absorption_at_1_per_μm_eV": 3.63, "onset_above_band_gap_eV": 0.07, "onset_of_direct_absorption_at_10_per_μm_eV": 4.41, "direct_absorption_at_589_nm_per_μm": 0, "efficiency_of_an_ideal_solar_cell_0.5_μm_thick_by_direct_absorption_percent": 0.6}, "structure": {"cell": {"a": 6.629, "c": 28.671}, "sites": [["Cs", "3a", 0, 0, 0], ["Zn", "6c", 0, 0, 0.2482], ["Sc", "3b", 0, 0, 0.5], ["Br", "6c", 0, 0, 0.3293], ["Br", "18f", -0.0006, 0.3477, 0.22]], "relaxed_in": "r²SCAN+rVV10", "starting_structure": "a calculated one from the Alexandria database"}, "ground_state": {"method": "r²SCAN+rVV10", "program": "dft", "energy_above_hull_meV_per_atom": 39, "magnetic_order": "none"}, "notes_on_the_results": {"notes": ["Every transition is moved up by 0.96 eV, which makes the least direct gap 3.63 eV, as in HSE06. The band gap in HSE06 is 3.56 eV, and without phonons nothing is absorbed between the two.", "The transition across r²SCAN+rVV10's least direct gap, at a point near k = (0.2, 0.41, 0.16), is weak: its Kane energy 2|p|²/m is 0.03 eV, as a mean over polarisations (0.04 across c and 0.01 along c). The first transition at that point whose mean Kane energy is 1 eV or more lies 2.86 eV higher.", "The polarisations' onsets lie close together: their spread, from where one reaches 1 per μm to where all do, is 0.01 eV.", "Up to 11 eV, the mean ε₂, smoothed by 0.1 eV, has peaks of 2.3 at 4.7 eV, 3.1 at 6.5 eV and 4.6 at 9.5 eV.", "Spin–orbit coupling, which is left out, narrows the band gap by 0.08 eV, and may move the onsets by as much.", "The remaining notes are on the crystal's structure and ground state.", "The crystal's relaxation moved far from the starting structure."]}, "run_times": {"this_property": ["HSE06 single point with band energies (12 atoms, 32 k-points, bands at 3 k-points): 13 s on 16 vCPUs (AMD EPYC).", "r²SCAN+rVV10 single point with independent-particle optics (12 atoms, 49 k-points, 119 bands, k·p interpolation between the k-points): 44 s on 4 vCPUs (Intel Xeon).", "r²SCAN+rVV10 single point with independent-particle optics (12 atoms, 49 k-points, 1 k-point for the optics, 32 empty bands): 47 s on 4 vCPUs (Intel Xeon).", "Together these used 9.5 vCPU-minutes."]}}